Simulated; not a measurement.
{"formula": "Rb2SrCr2O8", "space_group": "R-3m", "property": "surface energy and band edges", "of": {"face": "(1 0 -1 1)", "termination": "half a plane of Sr, with Rb at 0.96 Å beneath it as cut"}, "method": {"name": "r²SCAN on a slab", "program": "dft"}, "notes": ["The cut leaves half of one plane on each side, and a face that ends in a whole plane can have very different values.", "The cut breaks 14.0 Rb–O (2.98 to 3.04 Å) and 7.0 Sr–O (2.61 Å) bonds per nm², besides 7.0 Sr–O (3.31 Å) contacts, for the two new faces together.", "The slab is bare and stoichiometric. A learned potential (PET-OMat) chose its cut and starting positions, from which r²SCAN relaxed it, with its middle held.", "The remaining notes are on the crystal's structure and ground state.", "In a chromate or an alkali metal's vanadate, the gap in r²SCAN can be too wide, as four were by 15 to 23% in our tests."], "caution": "Some of these results are doubtful; see the notes after them.", "values": {"surface_energy_J_per_m2": null, "ionisation_energy_eV": null, "electron_affinity_eV": null}, "structure": {"cell": {"a": 5.718, "c": 21.949}, "sites": [["Rb", "6c", 0, 0, 0.1984], ["Sr", "3a", 0, 0, 0], ["Cr", "6c", 0, 0, 0.3974], ["O", "6c", 0, 0, 0.3235], ["O", "18h", 0.1572, 0.8428, 0.5782]], "relaxed_in": "r²SCAN", "starting_structure": "a calculated one from the Materials Cloud three-dimensional crystals database, as copied in the data set Massive Atomic Diversity", "slab": {"atoms": 78, "thickness_A": 14.5, "surface_cell": {"a": 8.03, "b": 11.39, "gamma": 110.3}}}, "ground_state": {"method": "r²SCAN", "program": "dft", "energy_above_hull_meV_per_atom": 0, "magnetic_order": "none"}, "notes_on_the_results": {"notes": ["More than 3.5 Å below the face, neighbouring atoms move 0.6 Å against each other as the slab relaxes, so it may no longer be a piece of this crystal. So its figures are unreliable, and none is given as a value."], "on_the_method": {"known_error": "None applies, since it gives no value."}}, "run_times": {"this_property": ["The learned potential PET-OMat, first guess at the structure, which DFT may not use (13 atoms): 11 s on 4 vCPUs (AMD EPYC).", "The learned potential PET-OMat, screening and relaxations of candidate slabs, 4 runs (at most 128 atoms): from 1.7 min (1 face) to 6.5 min (13 faces) on 16 vCPUs, summing to 15 min.", "r²SCAN relaxation in a fixed cell, 7 runs (cell with vacuum): from 21 s (39 atoms, 6 k-points, 6 steps) to 93 s (104 atoms, 6 k-points, 7 steps) on 16 vCPUs (AMD EPYC), summing to 5.3 min.", "r²SCAN single point, 8 runs (cell with vacuum): from 16 s (39 atoms, 12 k-points) to 72 s (104 atoms, 8 k-points) on 16 vCPUs (AMD EPYC), summing to 3.8 min.", "r²SCAN single point, 5 runs: from 13 s (13 atoms, 72 k-points) to 41 s (39 atoms, 6 k-points, cell with vacuum) on 4 vCPUs (AMD EPYC), summing to 1.8 min.", "r²SCAN single point with band energies, 3 runs (cell with vacuum): from 46 s (65 atoms, 16 k-points, bands at 26 k-points) to 1.9 min (104 atoms, 8 k-points, bands at 18 k-points) on 16 vCPUs (AMD EPYC), summing to 3.5 min.", "r²SCAN single point with band energies, 2 runs (13 atoms, bands at 1 k-point): 5 s (25 k-points) and 6 s (49 k-points) on 4 vCPUs (AMD EPYC).", "HSE06 single point with band energies (13 atoms, 25 k-points, bands at 2 k-points): 11 s on 16 vCPUs (AMD EPYC).", "HSE06 single point, 2 runs (cell with vacuum): 52 s (39 atoms, 6 k-points) and 79 s (65 atoms, 3 k-points) on 16 vCPUs (AMD EPYC).", "Together these used 8.2 vCPU-hours.", "These runs were for 4 cuts of its faces together."]}}